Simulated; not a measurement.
{"material": "amorphous Ta₀.₆Sc₀.₄O₂.₁ on monolayer MoS₂", "family": "amorphous insulators on monolayer channels", "design": {"channel": "MoS2", "host": "Ta", "guest": "Sc", "share": 0.4, "nitrogen": 0}, "what": "one cell of amorphous Ta₀.₆Sc₀.₄O₂.₁", "formula": "Sc13Ta19O67", "method": "Quenched from the melt with the learned potential PET-MAD, which also gave the vibrations, and relaxed with its cell in r²SCAN (our DFT code). The gap with vibrations is from one snapshot, so its difference from the gap at rest is noisy. A gap is at Γ. It passes over one filled level for every 20 anions, and up to as many empty ones that are spread over fewer than ten atoms. The optical permittivity is from r²SCAN in VASP.", "check_against_measurements": {"summary": "This method failed its check, against 20 barriers for holes by photoemission on MoS₂ and WS₂ of one or more layers. A change of insulator was 1.31 eV off (root mean square), where 0.5 was allowed and predicting no change gives 1.28. The values were 1.0 eV off, and the worst, one each of TiO₂ and ZnO, 2.5 eV. Three changes of channel on silica were 0.95 eV off, against 0.57. Six conduction edges by internal photoemission were from 0.4 eV too low to 1.4 eV too high. These figures are from before hydrogen was tethered to the anions in the melt. The channel's gap, which the barrier for electrons subtracts, is unchecked, as are the density, the permittivity and the bonds.", "properties": {}}, "caveats": ["By our own rule, a cell is partly crystallised if its cations' strongest Bragg peak is over half a perfect crystal's. Glassy ones have 0.15 to 0.4 of it, and some lie between.", "The hybrid's gaps of these glasses can miss those of real films by about 2 eV either way. Silica's is 9.9 eV against a measured 8.9 (Afanas'ev and Stesmans, 2000)."], "quench_ps": 13.8, "partly_crystallised": false, "density_g_cm3": 5.63, "optical_permittivity_zz": 3.694, "gap_ev": {"r2scan": 4.387, "hse06": 5.495, "dielectric_dependent_pbe0": 6.464, "dielectric_dependent_pbe0_with_vibrations": 6.115}, "cations": {"Sc": {"anions_around": 6.0, "median_bond_angstrom": 2.119}, "Ta": {"anions_around": 5.632, "median_bond_angstrom": 1.961}}, "largest_force_left_ev_angstrom": 0.059, "structure_from_learned_potential": {"lattice_angstrom": [[11.49, 0.0, 0.0], [0.0, 11.49, 0.0], [0.0, 0.0, 11.49]], "sites_fractional": [["Sc", 0.1294, 0.6142, 0.3958], ["Sc", 0.3322, 0.1246, 0.1917], ["Sc", 0.5119, 0.366, 0.1478], ["Ta", 0.8943, 0.0431, 0.9075], ["Ta", 0.3217, 0.8055, 0.2899], ["O", 0.343, 0.313, 0.1796], ["O", 0.4504, 0.5108, 0.0457], ["Sc", 0.9122, 0.3608, 0.3422], ["O", 0.4237, 0.1626, 0.5759], ["O", 0.2069, 0.1284, 0.7839], ["O", 0.1729, 0.0926, 0.1119], ["O", 0.8207, 0.8917, 0.9709], ["O", 0.171, 0.5211, 0.553], ["Sc", 0.564, 0.1573, 0.9579], ["O", 0.2744, 0.915, 0.9119], ["O", 0.9015, 0.8691, 0.3892], ["O", 0.0458, 0.3097, 0.201], ["O", 0.0951, 0.3528, 0.9662], ["Ta", 0.7622, 0.5873, 0.2368], ["O", 0.8602, 0.7178, 0.1552], ["O", 0.0765, 0.4288, 0.3829], ["O", 0.475, 0.3086, 0.9815], ["Sc", 0.5069, 0.668, 0.0908], ["O", 0.3594, 0.3933, 0.6016], ["Ta", 0.7687, 0.9918, 0.6068], ["O", 0.1961, 0.7793, 0.7431], ["Ta", 0.61, 0.4252, 0.4063], ["Ta", 0.2618, 0.7248, 0.8912], ["O", 0.7461, 0.925, 0.2186], ["O", 0.9306, 0.0955, 0.0764], ["O", 0.7703, 0.4699, 0.3891], ["O", 0.646, 0.2552, 0.1131], ["O", 0.5499, 0.3001, 0.3297], ["O", 0.1532, 0.4899, 0.1607], ["O", 0.0715, 0.3636, 0.7151], ["Ta", 0.0366, 0.7078, 0.1541], ["Ta", 0.0286, 0.9187, 0.474], ["O", 0.8753, 0.4717, 0.1973], ["O", 0.9914, 0.6412, 0.2993], ["O", 0.2926, 0.4728, 0.3654], ["Ta", 0.1253, 0.2629, 0.8291], ["O", 0.6818, 0.6491, 0.0969], ["O", 0.1783, 0.2345, 0.5362], ["O", 0.3058, 0.9005, 0.4291], ["Ta", 0.3977, 0.4318, 0.8995], ["Ta", 0.0099, 0.4329, 0.0778], ["Ta", 0.7423, 0.8248, 0.0908], ["O", 0.9393, 0.3141, 0.5095], ["Ta", 0.7233, 0.8733, 0.3796], ["O", 0.8084, 0.014, 0.7681], ["O", 0.2826, 0.3309, 0.8465], ["Sc", 0.4695, 0.0391, 0.7181], ["O", 0.4095, 0.7441, 0.9607], ["O", 0.4969, 0.4346, 0.7728], ["O", 0.9809, 0.1744, 0.8512], ["O", 0.0962, 0.0224, 0.3682], ["O", 0.6083, 0.04, 0.6175], ["Ta", 0.2115, 0.3715, 0.264], ["Ta", 0.272, 0.805, 0.5777], ["O", 0.8562, 0.2135, 0.2592], ["O", 0.4466, 0.7188, 0.2436], ["O", 0.4562, 0.086, 0.0783], ["O", 0.5022, 0.532, 0.4651], ["O", 0.2999, 0.6891, 0.4376], ["O", 0.5812, 0.8401, 0.0641], ["Sc", 0.1504, 0.9353, 0.0435], ["Ta", 0.4872, 0.3008, 0.6542], ["Ta", 0.343, 0.54, 0.5276], ["O", 0.5201, 0.0007, 0.8756], ["O", 0.398, 0.0955, 0.351], ["O", 0.9373, 0.0052, 0.579], ["O", 0.1991, 0.2075, 0.3136], ["O", 0.9955, 0.5891, 0.034], ["O", 0.1589, 0.7417, 0.0146], ["O", 0.286, 0.5652, 0.8772], ["O", 0.1042, 0.7678, 0.5012], ["O", 0.8719, 0.3397, 0.025], ["O", 0.7457, 0.1221, 0.9658], ["Ta", 0.0878, 0.3619, 0.5485], ["Sc", 0.5483, 0.0799, 0.4421], ["Sc", 0.1686, 0.963, 0.7723], ["O", 0.6125, 0.3342, 0.5552], ["O", 0.7445, 0.843, 0.5581], ["O", 0.3119, 0.9127, 0.1652], ["O", 0.3742, 0.9052, 0.6561], ["O", 0.719, 0.7083, 0.3423], ["O", 0.6124, 0.4997, 0.2397], ["O", 0.5244, 0.2041, 0.7803], ["Sc", 0.4363, 0.9267, 0.0032], ["Sc", 0.0465, 0.1293, 0.2219], ["O", 0.188, 0.7185, 0.2489], ["Sc", 0.2556, 0.0956, 0.4553], ["O", 0.1659, 0.9582, 0.5915], ["Ta", 0.8045, 0.2157, 0.1004], ["O", 0.0308, 0.869, 0.1512], ["O", 0.5659, 0.9141, 0.3892], ["O", 0.0403, 0.9556, 0.8964], ["O", 0.3557, 0.6613, 0.6375], ["O", 0.7386, 0.0431, 0.4443]]}, "structure_after_r2scan": {"lattice_angstrom": [[11.541, -0.112, -0.337], [-0.112, 11.303, 0.118], [-0.337, 0.118, 11.53]], "sites_fractional": [["Sc", 0.1294, 0.6083, 0.3909], ["Sc", 0.3256, 0.1302, 0.1793], ["Sc", 0.5184, 0.3626, 0.1522], ["Ta", 0.8871, 0.0422, 0.9145], ["Ta", 0.3202, 0.8078, 0.2895], ["O", 0.3439, 0.3233, 0.1759], ["O", 0.4452, 0.5103, 0.0517], ["Sc", 0.9046, 0.363, 0.3531], ["O", 0.4287, 0.1526, 0.5715], ["O", 0.1813, 0.1264, 0.7885], ["O", 0.1661, 0.0891, 0.1062], ["O", 0.8046, 0.89, 0.9673], ["O", 0.1742, 0.5158, 0.5443], ["Sc", 0.5606, 0.1537, 0.9561], ["O", 0.2597, 0.912, 0.9054], ["O", 0.9106, 0.8619, 0.3957], ["O", 0.0652, 0.3062, 0.1554], ["O", 0.0589, 0.4026, 0.9295], ["Ta", 0.7682, 0.593, 0.2447], ["O", 0.8559, 0.7222, 0.1617], ["O", 0.0769, 0.4064, 0.371], ["O", 0.4995, 0.318, 0.9824], ["Sc", 0.5016, 0.67, 0.1049], ["O", 0.3537, 0.3755, 0.5733], ["Ta", 0.79, 0.9967, 0.6025], ["O", 0.2043, 0.7801, 0.7331], ["Ta", 0.615, 0.4323, 0.4167], ["Ta", 0.2527, 0.7222, 0.891], ["O", 0.7592, 0.9355, 0.2142], ["O", 0.9229, 0.0879, 0.0841], ["O", 0.7732, 0.4797, 0.4036], ["O", 0.6468, 0.2375, 0.139], ["O", 0.566, 0.2895, 0.3513], ["O", 0.1263, 0.5126, 0.1615], ["O", 0.1025, 0.3544, 0.7112], ["Ta", 0.031, 0.6972, 0.1523], ["Ta", 0.0402, 0.9115, 0.4806], ["O", 0.8614, 0.4652, 0.2025], ["O", 0.9818, 0.6338, 0.3028], ["O", 0.2837, 0.4838, 0.3549], ["Ta", 0.1171, 0.2633, 0.8441], ["O", 0.6755, 0.6501, 0.1045], ["O", 0.1706, 0.2138, 0.5307], ["O", 0.3141, 0.9035, 0.4245], ["Ta", 0.3851, 0.4264, 0.9131], ["Ta", 0.9905, 0.437, 0.0612], ["Ta", 0.7355, 0.8283, 0.0935], ["O", 0.9425, 0.3228, 0.521], ["Ta", 0.7364, 0.8848, 0.377], ["O", 0.8107, 0.0343, 0.7666], ["O", 0.267, 0.3123, 0.9196], ["Sc", 0.504, 0.0285, 0.7056], ["O", 0.3986, 0.7419, 0.9692], ["O", 0.456, 0.4204, 0.7711], ["O", 0.9741, 0.1843, 0.874], ["O", 0.0979, 0.0221, 0.3716], ["O", 0.6337, 0.0575, 0.6003], ["Ta", 0.2062, 0.3772, 0.2485], ["Ta", 0.2903, 0.8038, 0.5797], ["O", 0.8824, 0.2143, 0.2618], ["O", 0.4439, 0.7202, 0.2534], ["O", 0.4418, 0.0915, 0.066], ["O", 0.5047, 0.5363, 0.466], ["O", 0.3072, 0.6911, 0.4404], ["O", 0.5728, 0.8444, 0.0753], ["Sc", 0.1456, 0.9297, 0.0368], ["Ta", 0.4829, 0.2991, 0.6533], ["Ta", 0.3478, 0.5383, 0.5224], ["O", 0.5176, 0.9939, 0.8744], ["O", 0.3962, 0.1029, 0.341], ["O", 0.97, 0.963, 0.6182], ["O", 0.2012, 0.2136, 0.3052], ["O", 0.9621, 0.5987, 0.0289], ["O", 0.1502, 0.7305, 0.0083], ["O", 0.2798, 0.5597, 0.8744], ["O", 0.116, 0.7646, 0.4967], ["O", 0.8511, 0.3378, 0.0261], ["O", 0.7373, 0.1218, 0.9703], ["Ta", 0.0994, 0.3527, 0.5444], ["Sc", 0.5448, 0.1124, 0.4299], ["Sc", 0.1392, 0.9612, 0.7572], ["O", 0.6116, 0.3471, 0.5726], ["O", 0.7443, 0.8496, 0.5544], ["O", 0.3085, 0.9113, 0.1587], ["O", 0.4158, 0.8859, 0.6424], ["O", 0.7174, 0.719, 0.3418], ["O", 0.6097, 0.4986, 0.2505], ["O", 0.5266, 0.1987, 0.779], ["Sc", 0.4256, 0.9273, 0.9981], ["Sc", 0.0492, 0.1299, 0.22], ["O", 0.1827, 0.7195, 0.2528], ["Sc", 0.2615, 0.0921, 0.451], ["O", 0.1956, 0.9602, 0.5881], ["Ta", 0.8003, 0.2079, 0.1086], ["O", 0.0311, 0.8604, 0.1421], ["O", 0.5917, 0.953, 0.376], ["O", 0.0245, 0.9529, 0.8939], ["O", 0.3598, 0.6472, 0.6418], ["O", 0.7974, 0.0502, 0.4493]]}, "run_times": ["r²SCAN and HSE06 on the channel in our DFT code, 2 runs (3 to 12 atoms): 8 to 30 s each on 16 vCPUs (AMD EPYC, Intel Xeon).", "melt, quench and vibrations of the glass with PET-MAD, 6 runs (99 atoms): 2,067 to 2,148 s each on 4 vCPUs (AMD EPYC).", "r²SCAN relaxation of the glass in our DFT code, 6 runs (99 atoms): 135 to 538 s each on 16 vCPUs (AMD EPYC, Intel Xeon).", "levels of the glass in our DFT code, once with HSE06 and twice with dielectric-dependent PBE0, 6 runs (99 atoms): 218 to 419 s each on 16 vCPUs (AMD EPYC).", "melt and quench of the film with PET-MAD, 16 runs (124 atoms): 1,950 to 2,430 s each on 4 vCPUs (AMD EPYC).", "relaxation of the sheet on the film with PET-MAD and D3, 16 runs (160 atoms): 234 to 647 s each on 4 vCPUs (AMD EPYC, Intel Xeon).", "r²SCAN+rVV10 relaxation of the stack in our DFT code, 16 runs (160 atoms): 65 to 120 s each on 16 vCPUs (AMD EPYC, Intel Xeon)."]}